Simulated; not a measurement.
{"formula": "SrTaF7", "space_group": "P2_1/m", "property": "Seebeck coefficient against doping and temperature", "of": {"carriers": "electrons"}, "method": {"name": "Boltzmann equation at a constant relaxation time, on r²SCAN's bands with spin–orbit coupling", "program": "The DFT code and BoltzTraP2 26.3.1"}, "notes": ["BoltzTraP2 interpolated the bands from 58 k-points that symmetry leaves distinct, and misses further points near the edges by about 1 meV.", "Each mass is that of one parabolic band with as many electrons and the same conductivity or Seebeck coefficient.", "The values without an axis are for grains of all orientations side by side. In so low a symmetry the axes are the conductivity's principal ones, which are found anew at each doping and temperature.", "While one sign of carrier conducts, the coefficient depends on how the relaxation time changes with energy, and not on its length. The second set of values has scattering in proportion to the density of states, which in doped crystals missed measurements by more, nearly always falling short, and sometimes had the wrong sign.", "Doping only moves the Fermi level in the static crystal's bands, which is crude at 10²¹ per cm³. Phonon drag and polarons are left out, and whether the crystal can be so doped or so heated isn't calculated.", "The remaining notes are on the crystal's structure and ground state.", "The gap of a halide in r²SCAN is typically 25 to 35% too narrow, by our tests."], "caution": "Some of these results are doubtful; see the notes after them.", "values": {"net_doping_per_cm3": [1e+18, 1e+19, 1e+20, 1e+21], "seebeck_coefficient_microvolt_per_K": {"300 K": [-799, -600, -402, -201], "600 K": [-840, -641, -443, -242], "900 K": [-861, -663, -464, -264]}, "seebeck_coefficient_with_scattering_by_density_of_states_microvolt_per_K": {"300 K": [-779, -581, -382, -182], "600 K": [-830, -632, -433, -234], "900 K": [-856, -657, -459, -259]}, "seebeck_coefficient_by_axis_microvolt_per_K": {"best conducting": {"300 K": [-788, -590, -391, -189], "600 K": [-824, -625, -427, -225], "900 K": [-844, -645, -446, -245]}, "second": {"300 K": [-815, -616, -418, -219], "600 K": [-853, -655, -456, -256], "900 K": [-871, -673, -474, -274]}, "third": {"300 K": [-820, -621, -423, -226], "600 K": [-881, -683, -485, -287], "900 K": [-905, -706, -508, -309]}}, "conductivity_over_relaxation_time_1e18_per_ohm_m_s": {"300 K": [0.001, 0.01, 0.1, 0.94], "600 K": [0.00051, 0.0051, 0.051, 0.48], "900 K": [0.00033, 0.0033, 0.032, 0.31]}, "conductivity_over_relaxation_time_by_axis_1e18_per_ohm_m_s": {"best conducting": {"300 K": [0.0019, 0.019, 0.19, 1.7], "600 K": [0.00085, 0.0085, 0.084, 0.77], "900 K": [0.0005, 0.005, 0.049, 0.46]}, "second": {"300 K": [0.00097, 0.0097, 0.096, 0.9], "600 K": [0.00054, 0.0054, 0.053, 0.51], "900 K": [0.00036, 0.0036, 0.036, 0.34]}, "third": {"300 K": [0.00024, 0.0024, 0.024, 0.22], "600 K": [0.00015, 0.0015, 0.015, 0.15], "900 K": [0.00012, 0.0012, 0.012, 0.12]}}, "fermi_level_above_the_conduction_band_bottom_eV": {"300 K": [-0.2, -0.14, -0.08, -0.02], "600 K": [-0.45, -0.33, -0.21, -0.09], "900 K": [-0.71, -0.53, -0.35, -0.17]}, "conductivity_mass_in_electron_masses": {"300 K": [27, 27, 27, 30], "600 K": [55, 55, 55, 59], "900 K": [86, 86, 87, 91]}, "seebeck_mass_in_electron_masses": {"300 K": [11, 11, 11, 9.7], "600 K": [7.3, 7.3, 7.3, 6.9], "900 K": [5.7, 5.7, 5.7, 5.5]}, "highest_power_factor_over_relaxation_time_1e10_W_per_m_K2_s": {"300 K": 3.8, "600 K": 2.8, "900 K": 2.1}, "doping_at_that_power_factor_per_cm3": {"300 K": 1e+21, "600 K": 1e+21, "900 K": 1e+21}, "seebeck_coefficient_at_that_power_factor_microvolt_per_K": {"300 K": -201, "600 K": -242, "900 K": -264}, "gap_of_these_bands_eV": 6.27}, "structure": {"cell": {"a": 4.875, "b": 7.218, "c": 6.718, "beta": 94.29}, "sites": [["Sr", "2e", 0.031, 0.25, 0.3169], ["Ta", "2e", 0.4644, 0.25, 0.7817], ["F", "2e", 0.1671, 0.25, 0.9542], ["F", "2e", 0.5837, 0.25, 0.5053], ["F", "2e", 0.649, 0.25, 0.0514], ["F", "4f", 0.1923, 0.0758, 0.6412], ["F", "4f", 0.3239, 0.5264, 0.2155]], "relaxed_in": "r²SCAN", "starting_structure": "a calculated one from the Materials Project"}, "ground_state": {"method": "r²SCAN", "program": "dft", "energy_above_hull_meV_per_atom": 0, "magnetic_order": "none"}, "notes_on_the_results": {"notes": ["The electrons are so heavy that they may hop rather than move in bands, which the calculation assumes.", "The bands have a gap of 6.27 eV, against a gap of 6.31 eV without spin–orbit coupling.", "Within 0.3 eV of their bottom, the conduction bands have minima at the zone-boundary point k = (0, 0, 0.5) (one valley), at the zone-boundary point k = (0.5, 0.5, −0.5) (one valley, 0.03 eV higher), at the zone-boundary point k = (0.5, 0, −0.5) (one valley, 0.15 eV higher) and at the zone-boundary point k = (0.5, 0, −0.5) (one valley, 0.17 eV higher). Here k is in the reciprocal axes of the conventional cell. Valleys with a barrier of under 15 meV between them count as one.", "The highest power factor is sought among the dopings of 10¹⁷ to 10²¹ per cm³ that give the coefficient the carriers' own sign, and leave the Fermi level within 0.5 eV of the gap. At 300, 600 and 900 K it is still rising at one of those limits."], "on_the_method": {"known_error": "In our only tests with gaps over 1 eV in r²SCAN, on three oxides and TiCoSb, whose gaps reach 2.2 eV, it fell short of all 14 measured coefficients, typically by a third."}}, "run_times": {"this_property": ["r²SCAN+SOC single point with band energies, 2 runs (18 atoms, 40 k-points): 23 s (bands at 40 k-points) and 24 s (bands at 58 k-points) on 16 vCPUs (AMD EPYC).", "BoltzTraP2, band interpolation and Boltzmann transport (18 atoms, 19 bands, 58 irreducible k-points): 5 s on 4 vCPUs (AMD EPYC).", "BoltzTraP2, band interpolation and search for valleys (18 atoms, 19 bands, 58 irreducible k-points): 2 s on 4 vCPUs (AMD EPYC).", "Together these used 13 vCPU-minutes."]}}